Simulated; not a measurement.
{"series": "Added Cl atoms in amorphous In–Ga–Zn oxide (In:Ga:Zn = 1:1:4)", "what_changes": "the site", "about": "These values are gathered from the members' own records, and the series may have further members that aren't given here. A pair of members is compared in the methods that have both. The methods disagree on it if two put it in opposite orders, each by more than any stated margin, and it's otherwise too close to tell if one is within that margin. Signs are counted likewise. A percentage is null where the mean size is within the margin. Agreement between methods doesn't show that they're right.", "quantities": [{"quantity": "the formation energy at charge −1, in eV"}, {"quantity": "the barrier of the lowest hop found at charge −1 (Cl moves to another place), in eV", "methods_and_checks": ["Plane-wave PAW DFT in our DFT code, in periodic amorphous cells of about 72 metal atoms that a learned potential quenched and r²SCAN relaxed. r²SCAN found the structures, and the hybrids are single points there. DD-PBE0 has 1/ε∞ of exact exchange, and HISS is a double range-separated hybrid. Each site is an O that was chosen at random, apart from its cell's others. \"HSE06, relaxed\" is no single point, but has each structure converged again in HSE06. At each charge DFT relaxed starting structures about the site. Where a first round of those gave a form of the wanted sort, with an even number of electrons, a learned potential proposed more. The lowest form of that sort was taken, which needn't be the lowest in the cell. Where hops were searched, it then settled, step by step, into any lower minimum that it reaches with its charge kept, either over less than 0.2 eV or, if that minimum is no hop away, by a way no higher than its lowest hop. The film wasn't annealed about it. Only the ion Cl⁻ was searched, between the film's atoms or in the place of an O that it pushes out. The first starts lay within about 3.5 Å of the chosen O, and were followed wherever they relaxed to. A hop moves the defect by over 1.5 Å, or changes which anions are bonded to each other. It keeps its charge all the way, and in r²SCAN has a barrier back of at least 0.15 eV. Ways on which the charge leaves for a band weren't aimed at, and don't count. A move of under 2.5 Å counts only if the ion both loses a metal and gains one. Changing places with an O was hardly searched. A hop may only cross the void that it's in, and leaving that can take several times as much, so the lowest doesn't show how mobile it is. A hop's barrier is r²SCAN's highest saddle over the start, with no zero-point energy or correction for images. Where it has several, those within 0.1 eV of that one were tested too, and some lower ones, as where its prefactor is large. Its rate adds the waiting time over any of them that lengthens the wait by a quarter or more in some method. An untested one may still be the slowest. A rate is along that one way, and counts no time in any minimum but the start. A hop's end may fall further. A single hop may be undone, so these aren't the activation energies of diffusion. A hop is a site's lowest of its sort in r²SCAN, even where the defect would sooner ionise. A site has no value where none of that sort was converged, and may have none where its search suggests a lower one, so those that have one needn't be typical. Nor has it one in a method in which the hop is shallow, with a filled level at its start or a counted saddle over the conduction edge or within 0.3 eV of it. Of a site's hops that end with the same sort of bonds among anions, only the lowest counts, and none does where a lower way was left unjoined. At 14 sites of seven such defects in two compositions, r²SCAN's search was repeated with about twice the starts and paths. Two, of F and Cl in an O's place, found lower starts and hadn't ended. Of the others' 14 lowest barriers, eight stayed within 0.05 eV, and six fell, by 3 to 23%, so a lower hop is often missed. Converged again in cells four times as large, in r²SCAN at the lower cutoff, 13 barriers moved by 0.06 eV (root mean square; 4% of their mean), and one of them by about 20%. Another, which moves 26 atoms, didn't converge there. At the same structures, 94 r²SCAN barriers, none of them O₂'s, differed in VASP by 0.05 eV (root mean square; 4% of their mean), and the oxide ion's by 9%. Against the RPA at the same structures, 131 barriers of F, Cl, N₂ and the oxide ion differed by 8% in r²SCAN, 4% in HSE06, 5% in DD-PBE0 and 14% in HISS (root mean squares, over their mean of 1.3 eV). These defects' prefactors weren't tested, and nor was the harmonic approximation. We know of no measured barrier or rate that is surely this defect's, so these values are unchecked."], "members": [{"member": "cell 1, site 83", "note": "Its own metals are Zn2.", "r²SCAN": 1.68, "HSE06": 1.67, "DD-PBE0": 1.66, "HISS": 1.65, "HSE06, relaxed": 1.67}, {"member": "cell 2, site 110", "note": "Its own metals are Zn4. It starts from a lower form than the first search's, into which it settled.", "r²SCAN": 0.19, "HSE06": 0.23, "DD-PBE0": 0.25, "HISS": 0.36, "HSE06, relaxed": 0.25}, {"member": "cell 3, site 145", "note": "Its own metals are Zn3.", "r²SCAN": 1.6, "HSE06": 1.68, "DD-PBE0": 1.7, "HISS": 1.85, "HSE06, relaxed": 1.69}, {"member": "cell 4, site 130", "note": "Its own metals are InZn2. Its defect led to a lower form of the cell.", "r²SCAN": 2.14, "HSE06": 2.22, "DD-PBE0": 2.27, "HISS": 2.51, "HSE06, relaxed": 2.22}, {"member": "cell 5, site 107", "note": "Its own metals are InZn3.", "r²SCAN": 1.61, "HSE06": 1.61, "DD-PBE0": 1.61, "HISS": 1.68, "HSE06, relaxed": 1.6}, {"member": "cell 6, site 118", "note": "Its own metals are InZn2.", "r²SCAN": 1.83, "HSE06": 1.84, "DD-PBE0": 1.82, "HISS": 1.76, "HSE06, relaxed": 1.83}], "agreement": {"margin": 0.05, "all methods": {"on_each_member's_sign": {"agree": 6, "disagree": 0}, "on_each_pair's_order": {"agree": 11, "disagree": 2, "too_close_to_tell": 2}}, "HSE06 against r²SCAN": {"on_each_member's_sign": {"agree": 6, "disagree": 0}, "on_each_pair's_order": {"agree": 13, "disagree": 0, "too_close_to_tell": 2}, "mean_difference": 0.0333, "mean_absolute_difference_as_percent_of_the_mean_size": 2.4, "mean_absolute_difference_in_changes_between_members_as_percent_of_their_mean_size": 6.9}, "DD-PBE0 against r²SCAN": {"on_each_member's_sign": {"agree": 6, "disagree": 0}, "on_each_pair's_order": {"agree": 12, "disagree": 0, "too_close_to_tell": 3}, "mean_difference": 0.0433, "mean_absolute_difference_as_percent_of_the_mean_size": 3.5, "mean_absolute_difference_in_changes_between_members_as_percent_of_their_mean_size": 10.8}, "HISS against r²SCAN": {"on_each_member's_sign": {"agree": 6, "disagree": 0}, "on_each_pair's_order": {"agree": 11, "disagree": 2, "too_close_to_tell": 2}, "mean_difference": 0.127, "mean_absolute_difference_as_percent_of_the_mean_size": 10.6, "mean_absolute_difference_in_changes_between_members_as_percent_of_their_mean_size": 29.9}, "HSE06, relaxed against r²SCAN": {"on_each_member's_sign": {"agree": 6, "disagree": 0}, "on_each_pair's_order": {"agree": 13, "disagree": 0, "too_close_to_tell": 2}, "mean_difference": 0.035, "mean_absolute_difference_as_percent_of_the_mean_size": 2.8, "mean_absolute_difference_in_changes_between_members_as_percent_of_their_mean_size": 7.9}}}]}